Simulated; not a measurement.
{"formula": "Ba4YbMn3O12", "space_group": "R-3m", "property": "electric field gradients and quadrupole couplings", "method": {"name": "r²SCAN+U (U = 1.7 eV on Mn)", "program": "dft", "known_error": "In our tests on 74 crystals, none a known magnet or with a U, 83 quadrupole couplings lay typically 10% from the measured ones, but small ones can be far off, and in four salts with nearly degenerate d orbitals Fe's Mössbauer splittings were mostly 1.6 to 3 times too large."}, "notes": ["The gradients are for atoms at rest. Vzz is the tensor's principal value of largest size. A coupling is the size of eQVzz/h, for the isotope's tabulated quadrupole moment Q (Stone, IAEA, INDC(NDS)-0833, 2021). A site's number counts its element's sites in the structure's order.", "Spin–orbit coupling is left out, which can move the gradients at and beside Yb. In our tests it moved some heavy elements' by next to nothing, and Bi's in Bi₂Se₃ by over half.", "The remaining notes are on the crystal's structure and ground state.", "r²SCAN binds trivalent Yb too weakly, by about 0.6 eV for each Yb atom beyond its usual error, and divalent YbCl₂ by 0.4, in our tests against measurement. It also puts Yb's filled 4f levels too high, which narrows the gap of a compound of divalent Yb or closes it.", "r²SCAN+U can choose the wrong magnetic order, or give one to a crystal that really has none."], "caution": "Some of these results are doubtful; see the notes after them.", "values": {"sites": {"Ba1": {"Vzz_1e21_V_per_m2": 6.45, "asymmetry": 0.22, "isotope": "137Ba", "quadrupole_coupling_size_MHz": 36.8, "highest_NQR_line_MHz": 18.6}, "Ba2": {"Vzz_1e21_V_per_m2": 3.75, "asymmetry": 0.43, "isotope": "137Ba", "quadrupole_coupling_size_MHz": 21.4, "highest_NQR_line_MHz": 11.0}, "Yb": {"Vzz_1e21_V_per_m2": null}, "Mn1": {"Vzz_1e21_V_per_m2": -1.71, "asymmetry": 0.29, "Vzz_axis": "at 48° to its shortest bond (to O)", "isotope": "55Mn", "quadrupole_coupling_size_MHz": 13.7, "highest_NQR_line_MHz": 4.04}, "Mn2": {"Vzz_1e21_V_per_m2": 0.45, "asymmetry": 0.53, "Vzz_axis": "at 55° to its shortest bond (to O)", "isotope": "55Mn", "quadrupole_coupling_size_MHz": 3.62, "highest_NQR_line_MHz": 1.03}, "O1": {"Vzz_1e21_V_per_m2": -7.44, "asymmetry": 0.23, "isotope": "17O", "quadrupole_coupling_size_MHz": 4.6, "highest_NQR_line_MHz": 1.37}, "O2": {"Vzz_1e21_V_per_m2": 6.94, "asymmetry": 0.22, "isotope": "17O", "quadrupole_coupling_size_MHz": 4.29, "highest_NQR_line_MHz": 1.28}}}, "structure": {"cell": {"a": 5.783, "c": 28.255}, "sites": [["Ba", "6c", 0, 0, 0.1296], ["Ba", "6c", 0, 0, 0.2843], ["Yb", "3a", 0, 0, 0], ["Mn", "3b", 0, 0, 0.5], ["Mn", "6c", 0, 0, 0.4108], ["O", "18h", 0.1461, 0.8539, 0.4573], ["O", "18h", 0.158, 0.842, 0.623]], "relaxed_in": "r²SCAN+U (U = 1.7 eV on Mn)", "starting_structure": "a guess, made by putting other elements into another crystal's structure, and relaxing or resizing it with learned potentials"}, "ground_state": {"method": "r²SCAN+U", "program": "dft", "energy_above_hull_meV_per_atom": 0, "magnetic_order": "ferrimagnetic"}, "notes_on_the_results": {"notes": ["In 10²¹ V/m², Vzz comes out as +3.55 (asymmetry 0.81) at Yb. That isn't given as a value, since the f shell may be partly filled, and this calculation can't be relied on for which of its orbitals are filled.", "By Löwdin's projections, Mn1's d orbitals hold 5.04 electrons, and dxy + dx²−y² − (dxz + dyz)/2 − dz² is +0.01, with z along the axis of Vzz; Mn2's d orbitals hold 5.00 electrons, and dxy + dx²−y² − (dxz + dyz)/2 − dz² is 0.00, with z along the axis of Vzz. These counts move charge from anions to cations, so they compare only between sites with like neighbours, and to about 0.03 electron. A positive imbalance makes Vzz more positive, but uneven p orbitals, which aren't counted, often outweigh it.", "At Ba1, Ba2, O1 and O2, a coarser mesh of k-points may change the gradient by up to a quarter, or by 0.04 × 10²¹ V/m² where it is small.", "The gradients are those of the magnetic state, whose order, uneven filling of the orbitals or slight distortion can give a site a gradient or an asymmetry that the structure's symmetry forbids. Where it makes a site's atoms differ, the largest is given. Vzz runs from −7.44 to −6.96 at O1 and from +5.77 to +6.94 at O2. An NQR line leaves out the hyperfine field of that order, which would split it.", "Where the asymmetry is near 1, Vzz's sign and axis say little.", "The remaining notes are on the crystal's structure and ground state.", "A distortion to a lower symmetry strains the crystal by up to 0.6% and shifts atoms by up to 0.10 Å, which is averaged out in the structure that is given.", "The electrons with a U may settle in several states, and this is the lowest that a search found in this cell.", "The crystal comes out as a metal with its U, which suits insulators: a U favours moments, and an order of charges or orbitals that would open a gap can be missed."]}, "run_times": {"this_property": ["r²SCAN+U single point with electric field gradients, 2 runs (40 atoms, spin-polarised): 2.8 min (96 k-points) and 4.8 min (200 k-points) on 16 vCPUs (AMD EPYC).", "r²SCAN+U single point (40 atoms, 196 k-points, spin-polarised): 6.7 min on 16 vCPUs (AMD EPYC).", "Together these used 3.8 vCPU-hours."]}}